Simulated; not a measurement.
{"reaction": "[Sn(OH)(H₂O)₅]³⁺ + 2 e⁻ ⇌ [Sn(OH)(H₂O)₃]⁺ + 2 H₂O", "what": "Reduction of Sn(IV) with only water's ligands, at a net charge of +3, to Sn(II), with no proton", "about": "An equilibrium in water at 25 °C and infinite dilution, of the sort that decides what wet etches, cleans and polishes dissolve and keep in solution. A complex here has one central atom, and is given in its lowest form found, with whatever number of bound waters that has. Ions and ligands are crossed to fill series, so many of these species would really precipitate, polymerise or react further, or form too slowly to be seen, and none of that is considered.", "series": ["Reduction of M(IV) with only water's ligands, at a net charge of +3, to M(II), with no proton", "Reduction of Sn(IV) with only water's ligands, at a net charge of q, to Sn(II), with no proton"], "method": {"solvent": "There are two models of the water, both inside a continuum. The fuller one gives each solute 12 explicit outer waters, beyond any that are bound to its centre. The other has no outer waters. The continuum has no hydrogen bonds, and hydrates small or highly charged ions too weakly, so without outer waters a reaction that neutralises charge is often too favourable by many powers of ten.", "structures": "The learned potential OrbMol-v2, with a cheap continuum and corrections from DFT, searched the number of bound waters, the donors, the protons' places, the shape and the conformation. The lowest forms were then relaxed in B3LYP-D4 by PySCF, in C-PCM water with SMD's radii, with def2-SVP on H to F, def2-TZVP on heavier atoms (less the main groups' f functions), and diffuse functions on N, chalcogens and halogens. They were ranked by their free energy in ωB97M-V, the main method, less 8 kJ/mol for each bound water, which is our estimate of its gain from outer waters. The lowest was given outer waters, as were any close second and any likely form with one or two more bound waters, which may last only among outer ones. The lowest of those was then taken, by that method and the potential's vibrations, or by DFT's own where those were in doubt. It's used in every method. The model with no outer waters uses the form from which that cluster was begun, which needn't be its own lowest. Except under its clusters, a species is described below as it is with no outer waters.", "outer_waters": "The learned potential searched about 250 arrangements of the outer waters on that form, and B3LYP-D4 relaxed the whole of the likeliest cluster in which the solute keeps its protons and ligands. Its vibrations are from one-sided differences of DFT's forces, less the potential's estimate of their anharmonic error. A solute X has the chemical potential of X(H₂O)₁₂, less that of (H₂O)₁₂ at a twelfth of the liquid's concentration. One minimum so stands for the liquid's many arrangements. Bound waters may come off as it relaxes, which leaves more than 12 outer ones, and those further ones are subtracted at water's own chemical potential. The solute's conformation isn't searched again among the waters, so it may keep an inner hydrogen bond that they would really open. A free ligand, or an ion with only water's ligands, usually has the mean of two or three independent searches. Any CCSD(T) value with outer waters is ωB97M-V's, plus what CCSD(T) changes in the reaction without them, in which each proton is for this counted as H₃O⁺ less H₂O. There is none if a species has another form among the waters.", "free_energies": "All methods share the terms for nuclear motion: a rigid rotor with B3LYP-D4's unscaled harmonic vibrations, from differences of its forces, with Grimme's free-rotor entropy for modes under about 100 cm⁻¹. Small imaginary wavenumbers, which waters' nearly free turns often give, count as real. The terms include the spin's multiplicity and the symmetry number, which for a complex and its clusters is that of its donors on the nearest ideal polyhedron, halved if it's chiral and its ligand isn't. A linear complex has the whole molecule's, if that is larger. Other forms, conformers and orbital degeneracy aren't counted. Solutes are at 1 mol/L, and water is the pure liquid.", "energies": "Final energies are single points by PySCF, in the def2-TZVPD basis with density fitting, in SMD's continuum of water at 25 °C, with SMD18's radii for Br and I and at least 2 Å for each metal. Elements past Kr have def2's scalar-relativistic core potentials, and there is no other relativity, no spin–orbit coupling and no counterpoise correction. The second continuum is C-PCM, with 1.2 times the van der Waals radii (1.32 Å for H, and at least 2.4 Å for metals) and no surface tensions. The values in a vacuum are on the same structures. There most ions with two or more negative charges don't bind their last electrons, which only the basis holds in. CCSD(T) is a composite estimate of its basis limit in a vacuum, with ωB97M-V's solvation energy added: Hartree–Fock in quadruple zeta, MP2's correlation extrapolated from triple and quadruple zeta (both by PySCF), and Psi4's DLPNO-CCSD(T) less its local MP2 in triple zeta, with its normal cut-offs, but for a tight one on pairs and looser ones on triples. The bases are jun-cc-pV(n+d)Z for H, B to F and Al to Cl, cc-pwCVnZ for the d block, and aug-cc-pwCVnZ less its highest diffuse shell for the heavier p block, with core potentials from Cu on. The d block's outer cores and the heavier p block's d shells are correlated, and other cores are frozen. On 14 small reactions of ours, the local approximation was 0.014 eV (0.6% of their mean size) from canonical CCSD(T) on average, and at most 0.04 eV (3%), and bound every complex a little too weakly.", "water": "With outer waters, a water molecule's chemical potential is the step from (H₂O)₁₂ to (H₂O)₁₃, by the means of about 16 searches of each. Without them, it's that of one molecule in the continuum, at 55.34 mol/L.", "protons": "With outer waters, the proton's chemical potential is calculated, as the step from (H₂O)₁₂ to H⁺(H₂O)₁₂. Without them it isn't calculated: its hydration free energy is −1112.5 kJ/mol, which Tissandier and colleagues derived from measurements (as given by Kelly, Cramer and Truhlar, J. Phys. Chem. B 111, 408).", "electrons": "The electron is at the standard hydrogen electrode, with H₂ gas at 1 bar calculated in the same method.", "properties": "Charges, spins and Wiberg's bond orders are of ωB97M-V's orbitals in SMD, in intrinsic atomic orbitals that are built on the free atoms' Hartree–Fock orbitals. The frontier levels are that calculation's too, where the lowest empty one is often a diffuse state, and the dipole is about the centre of mass.", "tests": "Of 464 species that were searched again with twice the starts, 13 came out over 14 kJ/mol lower with outer waters, which is 2.5 powers of ten in a constant, and 13 as much higher. The largest fall was 25 kJ/mol. Of 925 searches of outer waters on ions that had several, 1 ended over 25 kJ/mol above their middle one, or the lower of two. Such a stray is left out, but wouldn't be noticed in a complex with a ligand, which nearly always has only one. In 189 reactions with no outer waters, ωB97M-V/def2-QZVPPD was 2.9 kJ/mol from the main method on average (4.2% of their free energies' mean size). In 189 reactions with no outer waters, ωB97M-V by Psi4 was 0.9 kJ/mol from the main method on average (1.3% of their free energies' mean size).", "runs": "The runs below include those on rival forms, whose warnings needn't apply to the forms that are used."}, "results": [{"model": "with 12 outer waters", "equation": "[Sn(OH)(H₂O)₅]³⁺ + 2 e⁻ ⇌ [Sn(OH)(H₂O)₃]⁺ + 2 H₂O", "known_error": "Against 76 potentials that were measured, or follow from measured constants, ωB97M-V's values with 12 outer waters were 0.20 V off on average (34% of their mean size), with a mean error of +0.12. The other methods' average misses were: PBE0-D3(BJ) 0.19, r²SCAN-D4 0.31, CCSD(T) 0.08 (on 12). Between like-charged cases that differ only in the ion or the ligand, the 104 changes were off by 35% of their measured mean size, and 96% of the 83 of 0.2 V or more had the right sign. Within one oxidation state, the 46 changes were off by 14% of their measured mean size, and 100% of the 35 of 0.2 V or more had the right sign. The check of ωB97M-V, whose marks were 0.3 V, 50% and 85%, was passed. For the 4 with this ion, the mean error was −0.08. For the 47 with only water's ligands, the mean error was +0.14, with a standard deviation of 0.27. Too few have this case's charges to give an error for those.", "scatter": "Independent searches of one solute's outer waters scatter by about 6 kJ/mol, which here is a standard deviation of about 0.03 in the value.", "standard potential against the hydrogen electrode, in V": {"ωB97M-V": 0.17, "PBE0-D3(BJ)": 0.3, "r²SCAN-D4": 0.16, "CCSD(T)": 0.15}, "agreement": "The 4 methods agree in sign, and span 0.15, or 88% of ωB97M-V's value. They share the structures and the model of the water, whose errors aren't in that spread."}, {"model": "with no outer waters", "equation": "[Sn(OH)(H₂O)₅]³⁺ + 2 e⁻ ⇌ [Sn(OH)(H₂O)₃]⁺ + 2 H₂O", "known_error": "Against 76 potentials that were measured, or follow from measured constants, ωB97M-V's values with no outer waters were 0.47 V off on average (83% of their mean size), with a mean error of +0.43. The other methods' average misses were: PBE0-D3(BJ) 0.36, r²SCAN-D4 0.27, LC-ωPBE-D3(BJ) 0.44, CCSD(T) 0.29 (on 12). Between like-charged cases that differ only in the ion or the ligand, the 104 changes were off by 29% of their measured mean size, and 99% of the 83 of 0.2 V or more had the right sign. Within one oxidation state, the 46 changes were off by 18% of their measured mean size, and 100% of the 35 of 0.2 V or more had the right sign. The check of ωB97M-V, whose marks were 0.3 V, 50% and 85%, was missed. For the 4 with this ion, the mean error was +0.70. For the 47 with only water's ligands, the mean error was +0.43, with a standard deviation of 0.37. Too few have this case's charges to give an error for those.", "standard potential against the hydrogen electrode, in V": {"ωB97M-V": 1.04, "PBE0-D3(BJ)": 0.95, "r²SCAN-D4": 0.85, "LC-ωPBE-D3(BJ)": 0.77, "CCSD(T)": 0.92}, "agreement": "The 5 methods agree in sign, and span 0.27, or 26% of ωB97M-V's value. They share the structures and the model of the water, whose errors aren't in that spread.", "in_another_continuum": {"ωB97M-V in C-PCM": 1.49}}], "free_energy's_parts_kJ_per_mol, with H₂ as the reductant": {"ωB97M-V energy in a vacuum": 542.3, "ωB97M-V SMD solvation": 1609.1, "the protons' cited hydration": -2225.1, "B3LYP-D4 nuclear motion, with spin and symmetry": -126.6, "total with no outer waters": -200.2, "ωB97M-V change to the model with outer waters": 167.4, "total with 12 outer waters": -32.8}, "species": [{"species": "[Sn(OH)(H₂O)₅]³⁺", "spin": "singlet", "coordination_number": 6, "shape": "octahedral", "opposite_each_other": ["H₂O and H₂O", "H₂O and H₂O", "H₂O and OH"], "bonds_to_the_centre": [{"donor": "OH", "B3LYP-D4_lengths_Å": [1.958], "ωB97M-V_bond_orders": [0.76]}, {"donor": "H₂O", "B3LYP-D4_lengths_Å": [2.124, 2.127, 2.127, 2.127, 2.139], "ωB97M-V_bond_orders": [0.41, 0.4, 0.4, 0.4, 0.4]}], "ωB97M-V_charges_e": {"Sn": 2.11, "H₂O, on average": 0.27, "OH": -0.46}, "most_positive_proton": {"on": "O", "ωB97M-V_charge_e": 0.471, "B3LYP-D4_bond_length_Å": 0.978}, "ωB97M-V_levels_eV": {"highest filled": -12.259, "lowest empty": -0.779}, "ωB97M-V_dipole_D": 7.73, "ωB97M-V_SMD_solvation_energy_kJ_per_mol": -2026.6, "CCSD_T1_diagnostic": 0.0123, "B3LYP-D4_zero_point_energy_kJ_per_mol": 368.6, "symmetry_number": 4, "searched": {"relaxations by the learned potential": 264, "constitutions ranked by DFT": 7, "forms that DFT began to relax": 6}, "other_forms": [{"form": "[Sn(OH)(H₂O)₆]³⁺", "spin": "singlet", "shape": "pentagonal bipyramidal", "donors": {"H₂O": 6, "OH": 1}, "free_energy_above_it_with_no_outer_waters_kJ_per_mol": {"ωB97M-V": 6.0, "PBE0-D3(BJ)": 10.2, "r²SCAN-D4": 2.0, "LC-ωPBE-D3(BJ)": 14.2}}], "B3LYP-D4_harmonic_wavenumbers_cm⁻¹": "72 108 112 127 136 143 152 166 177 194 199 201 208 223 230 379 386 410 418 428 502 514 532 537 550 630 824 826 834 839 850 935 1591 1605 1607 1609 1612 3658 3661 3665 3668 3675 3729 3736 3738 3740 3741 3744", "B3LYP-D4_atoms_Å": "Sn 0.000 0.000 0.000; O 1.679 -1.259 0.342; O -1.013 -1.155 1.472; O 1.255 1.390 -1.034; O 0.746 1.013 1.711; O -1.602 1.396 0.096; O -0.735 -1.037 -1.489; H 2.468 -0.884 0.781; H 1.987 -1.812 -0.403; H -0.700 -2.069 1.623; H -1.989 -1.181 1.437; H 0.816 2.071 -1.581; H 1.979 1.009 -1.570; H 0.229 0.952 2.539; H 1.034 1.942 1.607; H -2.139 1.528 -0.710; H -1.447 2.271 0.503; H -0.426 -0.702 -2.350", "forms_compared_with_outer_waters": {"about": "Each is from its own search, and as DFT left it. Their free energies are by ωB97M-V and the learned potential's vibrations, and are unsure by about 10 kJ/mol. ", "forms": [{"form": "[Sn(OH)(H₂O)₅]³⁺", "spin": "singlet", "shape": "octahedral", "donors": {"H₂O": 5, "OH": 1}, "free_energy_kJ_per_mol": 0}, {"form": "[Sn(OH)(H₂O)₆]³⁺", "spin": "singlet", "shape": "pentagonal bipyramidal", "donors": {"H₂O": 6, "OH": 1}, "free_energy_kJ_per_mol": 47}]}, "its_clusters_with_outer_waters": [{"hydrogen_bonds_given_to_the_outer_waters": 11, "hydrogen_bonds_taken_from_them": 2, "ωB97M-V_charge_on_them_e": 1.08, "B3LYP-D4_bonds_to_the_centre_Å": {"OH": [2.019], "H₂O": [2.085, 2.093, 2.099, 2.121, 2.122]}, "ωB97M-V_chemical_potential_less_that_with_no_outer_waters_kJ_per_mol": -149.4}, {"hydrogen_bonds_given_to_the_outer_waters": 11, "hydrogen_bonds_taken_from_them": 2, "ωB97M-V_charge_on_them_e": 1.08, "B3LYP-D4_bonds_to_the_centre_Å": {"OH": [2.012], "H₂O": [2.087, 2.091, 2.093, 2.11, 2.136]}, "ωB97M-V_chemical_potential_less_that_with_no_outer_waters_kJ_per_mol": -142.2}], "the_first_cluster's_B3LYP-D4_atoms_Å": "Sn 0.000 0.000 0.000; O 1.684 -1.247 0.329; O -1.046 -1.188 1.378; O 1.202 1.204 -1.267; O 0.766 1.008 1.666; O -1.485 1.461 -0.098; O -0.637 -1.127 -1.549; H 2.594 -0.781 0.283; H 1.679 -2.067 -0.236; H -0.774 -2.175 1.374; H -2.059 -1.161 1.303; H 1.250 2.192 -1.092; H 0.970 1.057 -2.239; H 0.153 1.322 2.399; H 1.571 1.616 1.569; H -2.076 1.470 -0.944; H -2.120 1.534 0.708; H -0.373 -0.714 -2.401; O -3.341 -1.227 -1.593; H -3.695 -1.949 -2.133; H -2.350 -1.310 -1.622; O 3.898 0.067 0.255; H 3.655 0.948 0.622; H 4.584 -0.281 0.846; O 0.935 -3.351 -1.122; H 0.302 -2.727 -1.548; H 1.343 -3.877 -1.826; O -3.630 -1.064 1.091; H -4.142 -1.787 1.485; H -3.682 -1.180 0.106; O 1.498 3.771 -0.737; H 1.892 4.305 -1.446; H 0.699 4.251 -0.462; O -3.082 1.552 1.899; H -2.439 1.533 2.641; H -3.427 0.638 1.811; O -0.873 1.697 3.602; H -0.776 1.101 4.364; H -0.751 2.591 3.962; O 0.364 0.507 -3.628; H 0.978 0.279 -4.342; H -0.344 1.072 -4.027; O -0.306 -3.664 1.323; H -1.056 -4.280 1.310; H 0.126 -3.757 0.443; O -3.069 1.463 -2.097; H -3.310 0.509 -2.109; H -2.629 1.647 -2.958; O 2.867 2.464 1.249; H 3.255 2.974 1.977; H 2.535 3.115 0.589; O -1.729 2.028 -4.482; H -1.553 2.974 -4.611; H -2.177 1.742 -5.294"}, {"species": "[Sn(OH)(H₂O)₃]⁺", "spin": "singlet", "coordination_number": 4, "shape": "distorted seesaw", "bonds_to_the_centre": [{"donor": "OH", "B3LYP-D4_lengths_Å": [2.058], "ωB97M-V_bond_orders": [0.68]}, {"donor": "H₂O", "B3LYP-D4_lengths_Å": [2.362, 2.511, 2.512], "ωB97M-V_bond_orders": [0.31, 0.23, 0.23]}], "ωB97M-V_charges_e": {"Sn": 1.18, "OH": -0.6, "H₂O, on average": 0.14}, "most_positive_proton": {"on": "O", "ωB97M-V_charge_e": 0.437, "B3LYP-D4_bond_length_Å": 0.973}, "ωB97M-V_levels_eV": {"highest filled": -9.78, "lowest empty": 0.577}, "ωB97M-V_dipole_D": 11.81, "ωB97M-V_SMD_solvation_energy_kJ_per_mol": -355.9, "CCSD_T1_diagnostic": 0.0136, "B3LYP-D4_zero_point_energy_kJ_per_mol": 219.8, "symmetry_number": 1, "searched": {"relaxations by the learned potential": 264, "constitutions ranked by DFT": 8, "forms that DFT began to relax": 6}, "other_forms": [{"form": "[Sn(OH)(H₂O)₄]⁺", "spin": "singlet", "shape": "square pyramidal", "donors": {"H₂O": 4, "OH": 1}, "free_energy_above_it_with_no_outer_waters_kJ_per_mol": {"ωB97M-V": 10.8, "PBE0-D3(BJ)": 10.7, "r²SCAN-D4": 9.1, "LC-ωPBE-D3(BJ)": 13.6}}, {"form": "[Sn(OH)(H₂O)₂]⁺", "spin": "singlet", "shape": "trigonal pyramidal", "donors": {"OH": 1, "H₂O": 2}, "free_energy_above_it_with_no_outer_waters_kJ_per_mol": {"ωB97M-V": 0.7, "PBE0-D3(BJ)": -0.2, "r²SCAN-D4": 3.2, "LC-ωPBE-D3(BJ)": -2.4}}], "B3LYP-D4_harmonic_wavenumbers_cm⁻¹": "44i 78 85 107 130 132 141 148 156 170 210 272 358 365 459 469 484 489 602 706 1571 1572 1574 3723 3740 3740 3782 3801 3820 3821", "B3LYP-D4_atoms_Å": "Sn 0.000 0.000 0.000; O 0.321 1.814 -0.917; O 0.041 1.346 2.119; O -2.255 0.613 0.343; O -1.134 -0.601 -2.159; H -2.896 0.023 -0.090; H -0.311 0.884 2.898; H -1.691 0.107 -2.526; H -0.456 2.395 -0.926; H -0.449 2.185 2.077; H -2.518 0.650 1.279; H -1.714 -1.380 -2.106", "forms_compared_with_outer_waters": {"about": "Each is from its own search, and as DFT left it. Their free energies are by ωB97M-V and the learned potential's vibrations, and are unsure by about 10 kJ/mol. ", "forms": [{"form": "[Sn(OH)(H₂O)₃]⁺", "spin": "singlet", "shape": "seesaw", "donors": {"OH": 1, "H₂O": 3}, "free_energy_kJ_per_mol": 0}, {"form": "[Sn(OH)(H₂O)₄]⁺", "spin": "singlet", "shape": "square pyramidal", "donors": {"H₂O": 4, "OH": 1}, "free_energy_kJ_per_mol": 5}]}, "its_clusters_with_outer_waters": [{"hydrogen_bonds_given_to_the_outer_waters": 6, "hydrogen_bonds_taken_from_them": 2, "ωB97M-V_charge_on_them_e": 0.28, "B3LYP-D4_bonds_to_the_centre_Å": {"OH": [2.1], "H₂O": [2.29, 2.431, 2.56]}, "ωB97M-V_chemical_potential_less_that_with_no_outer_waters_kJ_per_mol": -17.5}, {"hydrogen_bonds_given_to_the_outer_waters": 6, "hydrogen_bonds_taken_from_them": 4, "ωB97M-V_charge_on_them_e": 0.22, "B3LYP-D4_bonds_to_the_centre_Å": {"OH": [2.119], "H₂O": [2.278, 2.354, 2.692]}, "ωB97M-V_chemical_potential_less_that_with_no_outer_waters_kJ_per_mol": -3.7}], "the_first_cluster's_B3LYP-D4_atoms_Å": "Sn 0.000 0.000 0.000; O 1.074 1.733 -0.503; O 0.562 0.837 2.353; O -1.856 1.074 0.803; O -1.050 0.459 -2.144; H -2.699 0.618 0.508; H -0.213 1.340 2.649; H -1.357 1.400 -2.226; H 1.160 1.820 -1.480; H 1.338 1.438 2.495; H -1.970 2.048 0.617; H -1.869 -0.074 -2.312; O 1.950 5.073 2.154; H 2.250 4.178 2.445; H 1.403 5.404 2.883; O 2.723 2.481 2.681; H 3.318 2.266 3.415; H 3.205 2.227 1.846; O -3.504 -0.609 -2.614; H -3.720 -1.419 -3.134; H -3.806 0.170 -3.142; O -4.112 1.787 -3.816; H -3.946 1.843 -4.769; H -3.381 2.301 -3.396; O -4.019 -0.261 0.020; H -4.854 0.222 0.118; H -3.916 -0.416 -0.954; O -2.139 3.671 0.255; H -1.206 4.026 0.264; H -2.671 4.244 0.827; O -2.063 2.985 -2.416; H -1.351 3.607 -2.687; H -2.277 3.260 -1.496; O 3.629 1.728 0.282; H 4.084 2.416 -0.227; H 2.689 1.722 -0.062; O 0.174 4.606 -2.707; H 0.299 5.488 -3.087; H 0.347 4.685 -1.737; O 1.340 2.153 -3.298; H 0.598 1.590 -3.568; H 0.956 3.056 -3.226; O -4.055 -2.948 -3.972; H -4.978 -3.026 -4.263; H -3.536 -3.045 -4.786; O 0.433 4.264 -0.009; H 0.964 4.618 0.744; H 0.705 3.307 -0.115"}], "run_times": ["a search by a learned potential (OrbMol-v2, with a cheap continuum), with single points by B3LYP-D4 in C-PCM water in PySCF, 3 runs (3 to 21 atoms): 18 to 236 s each on 8 vCPUs (AMD EPYC).", "relaxation of the likeliest forms by B3LYP-D4 in C-PCM water, in PySCF, 2 runs (15 to 21 atoms): 239 to 645 s each on 8 vCPUs (AMD EPYC).", "a search by a learned potential (OrbMol-v2, with a cheap continuum), with single points and forces by B3LYP-D4 in C-PCM water in PySCF, 2 runs (15 to 21 atoms): 143 to 156 s each on 8 vCPUs (AMD EPYC, Intel Xeon).", "relaxation of the likeliest forms by B3LYP-D4 in C-PCM water, in PySCF (3 atoms): 17 s on 4 vCPUs (AMD EPYC).", "vibrations by B3LYP-D4 in C-PCM water, in PySCF, 4 runs (2 to 12 atoms): 5 to 277 s each on 4 vCPUs (AMD EPYC, Intel Xeon).", "def2-TZVPD single points in PySCF, in four functionals in SMD water, and in ωB97M-V also in C-PCM and a vacuum, 10 runs (2 to 21 atoms): 5 to 558 s each on 4 vCPUs (AMD EPYC).", "vibrations by B3LYP-D4 in C-PCM water, in PySCF, 3 runs (15 to 21 atoms): 152 to 471 s each on 16 vCPUs (AMD EPYC, Intel Xeon).", "a search of outer waters by a learned potential (OrbMol-v2, with a cheap continuum), 8 runs (48 to 57 atoms): 586 to 1,350 s each on 32 vCPUs (AMD EPYC, Intel Xeon).", "relaxation with outer waters by B3LYP-D4 in C-PCM water, in PySCF, 8 runs (48 to 57 atoms): 407 to 1,016 s each on 16 vCPUs (AMD EPYC, Intel Xeon).", "def2-TZVPD single points in PySCF, in three functionals in SMD water, 2 runs (57 atoms): 758 to 766 s each on 32 vCPUs (AMD EPYC, Intel Xeon).", "def2-TZVPD single points in PySCF, in three functionals in SMD water, 6 runs (48 to 54 atoms): 673 to 1,650 s each on 16 vCPUs (AMD EPYC, Intel Xeon).", "vibrations with outer waters by B3LYP-D4 in C-PCM water, in PySCF, 8 runs (48 to 54 atoms): 1,029 to 1,906 s each on 32 vCPUs (AMD EPYC, Intel Xeon).", "relaxation by B3LYP-D4 in C-PCM water, in PySCF (2 atoms): 17 s on 4 vCPUs (AMD EPYC)."]}